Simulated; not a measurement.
{"formula": "CuHg(SeO3)2", "space_group": "P2_1/c", "property": "relaxed structure and ground state", "method": {"name": "RPBE", "program": "dft", "in_general": "The crystal is relaxed with density functional theory in a plane-wave PAW code, using RPBE, a GGA functional, with spin. DFT starts from a learned potential's guess (PET-MAD or PET-OMat) where that lies near the starting structure, and from the starting structure too where the guess goes far. A few collinear magnetic orders are tried wherever a moment survives, and the relaxation keeps the starting symmetry unless such an order lowers it. All this is at 0 K, for perfectly ordered crystals, without zero-point energy, spin–orbit coupling, a Hubbard U or long-range dispersion forces."}, "values": {"volume_Å3_per_atom": 23.12, "density_g_per_cm3": 3.72, "formation_energy_eV_per_atom": -0.536, "band_gap_eV": 1.04, "least_direct_gap_eV": 1.04, "magnetic_order": "antiferromagnetic", "net_spin_moment_μB_per_formula_unit": 0.0, "largest_atomic_spin_moment_μB": 0.58}, "structure": {"cell": {"a": 7.996, "b": 14.181, "c": 8.361, "beta": 102.72}, "sites": [["Cu", "4e", 0.2408, 0.1243, 0.476], ["Hg", "4e", 0.3085, 0.1001, 0.0024], ["Se", "4e", -0.019, 0.7124, 0.7582], ["Se", "4e", 0.4163, 0.5603, 0.1593], ["O", "4e", -0.0405, 0.6675, 0.9434], ["O", "4e", -0.0565, 0.616, 0.6208], ["O", "4e", 0.2065, 0.2226, 0.3025], ["O", "4e", 0.3471, 0.054, 0.6762], ["O", "4e", 0.3694, 0.0455, 0.3442], ["O", "4e", 0.4383, 0.5952, 0.3664]], "relaxed_in": "RPBE", "starting_structure": "a measured one from the Crystallography Open Database", "before_relaxation": {"space_group": "P2_1/c", "cell": {"a": 7.583, "b": 10.367, "c": 7.413, "beta": 95.01}, "sites": [["Cu", "4e", 0.1831, 0.082, 0.4806], ["Hg", "4e", 0.2398, 0.055, 0.0091], ["Se", "4e", 0.0682, 0.7185, 0.7444], ["Se", "4e", 0.4515, 0.6086, 0.1905], ["O", "4e", 0.0391, 0.6163, 0.9184], ["O", "4e", 0.0493, 0.6152, 0.5646], ["O", "4e", 0.1355, 0.2121, 0.2869], ["O", "4e", 0.293, 0.0078, 0.7077], ["O", "4e", 0.3685, 0.0153, 0.3411], ["O", "4e", 0.4971, 0.6423, 0.4134]]}}, "measured": ["The calculation began from the structure of COD 7035128 (Cao et al., Dalton Transactions, 2015, doi:10.1039/c5dt01257k)."], "notes_on_the_results": {"notes": ["Relaxed CuHg(SeO₃)₂: space group P2_1/c, 40 atoms in the primitive cell, 23.12 Å³ per atom, 3.72 g/cm³", "Neighbours: Cu has 4 O (2 at 1.97, 1 at 1.99 and 1 at 2.01 Å) [CuO₄, with angles of 90 to 160°]. Hg has 2 O at 2.06 and 2.08 Å (175° apart) [2 more O at 2.89 to 2.90 Å]. Se1 and Se2 have 3 O at 1.72 to 1.77 Å [SeO₃ trigonal pyramid]. O1, O3, O4 and O5 have 1 Se at 1.72 to 1.74 Å and 1 Cu at 1.97 to 2.01 Å (Se–O–Cu 119 to 132°). O2 and O6 have 1 Se at 1.77 Å and 1 Hg at 2.06 to 2.08 Å (Se–O–Hg 114 to 115°). The shortest Cu–Hg distance is 3.95 Å.", "The strongest bonds, judged by their lengths, form layers, and the shortest contact between those is Se–O at 4.00 Å.", "DFT ends in this structure from a learned potential's guess, which lay near the starting structure.", "Formation energy: −0.536 eV per atom, from fcc Cu (space group Fm-3m), fcc Hg (space group Fm-3m, not its usual form), trigonal Se (space group P3_121) and O₂ molecules.", "Magnetism: antiferromagnetic, with no net moment. Spins are opposed in all of the Cu–Cu pairs at 5.30 Å and in all at 5.39 Å. The spins form alternating (100) layers, 3.8 to 4.0 Å apart. The moments within atomic spheres, whose radii are about 0.4 of each atom's shortest bond and so grow with it, are Cu ±0.58, O1 ±0.09, O3 ±0.08, O4 ±0.06, O5 ±0.07 μB.", "This is the lowest state found from 19 collinear starts. On the structure relaxed from parallel spins, rougher runs with fewer k-points give the states these energies in meV per Cu, by the share of Cu–Cu pairs that are opposed: this order (all at 5.29 Å, all at 5.38 Å and none at 5.50 Å), −8.9; none at 5.29 Å, all at 5.38 Å and none at 5.50 Å, −8.8; all at 5.29 Å, all at 5.38 Å and half at 5.50 Å, −7.2; none at 5.29 Å, all at 5.38 Å and half at 5.50 Å, −7.2; parallel, 0. With each relaxed and with the full k-points, this state lies 9.3 meV per Cu below parallel spins. The list leaves out further states, from −5.8 up.", "Band gap (RPBE): 1.04 eV, direct, at the zone-boundary point k = (0.5, 0, 0). The conduction bands are as low at the zone-boundary point k = (0, 0.5, 0), to within 0.01 eV. Here k is in the reciprocal axes of the conventional cell."]}, "run_times": {"this_calculation": ["The learned potential PET-MAD, first guess at the structure, which DFT may not use (40 atoms): 31 s on 4 vCPUs (AMD EPYC).", "RPBE single point, 2 runs (40 atoms): 38 s (12 k-points, light settings) and 56 s (16 k-points, spin-polarised) on 4 vCPUs.", "RPBE single point, 22 runs (spin-polarised): from 11 s (40 atoms, 12 k-points, light settings) to 65 s (80 atoms, 6 k-points, light settings) on 16 vCPUs, summing to 11 min.", "RPBE relaxation, 4 runs (40 atoms, spin-polarised): from 38 s (20 k-points, 2 steps) to 2.1 min (36 k-points, 16 steps) on 16 vCPUs, summing to 5.8 min.", "RPBE single point with band energies, 2 runs (40 atoms, 48 k-points, spin-polarised): 2.1 min (bands at 49 k-points) and 3.0 min (bands at 25 k-points) on 16 vCPUs.", "Together these used 5.9 vCPU-hours."]}}